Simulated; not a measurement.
{"formula": "LaAuGa", "space_group": "P-6m2", "property": "optical response and colour of a metal", "method": {"name": "r²SCAN", "program": "dft", "known_error": "In our tests on 21 metals, its reflectance near 633 nm missed the measured one by 4 percentage points in the median, but by 19 to 28 in copper, TiN and AuAl₂, and in an earlier test by 38 in VN."}, "notes": ["The spectrum is that of independent particles, without local fields or spin–orbit coupling. The free electrons' damping isn't calculated, but taken as 0.1 eV. The transitions between bands are smeared by 0.1 eV, and their lifetimes, which would smooth peaks and dips, are left out.", "A reflectance is a flat surface's at normal incidence, and the colour is that of its mirror reflection in daylight. They and ε are means over polarisations. The film is free-standing and has that mean ε, and the sunlight is AM1.5G. The sphere is far smaller than the wavelength, and a value for a range is a mean over photon energy. The dip is the lowest clear local minimum from 390 to 750 nm, and its place is only rough.", "r²SCAN puts the filled d bands of Au too high, so any transitions from them begin too low, in a true metal by some tenths of an eV. r²SCAN misplaces the f levels of La, so the transitions from or to them are unreliable.", "The lowest plasmon is taken as the first energy at which ε₁ rises through zero with an ε₂ under 2, or under 5 if that zero is sharp. The strongest peak of energy loss can lie far higher. Over 8 eV ε₁ often grazes zero, so the plasmon can be many eV wide, and another zero could have counted. Its energy hasn't been tested against measurement."], "values": {"unscreened_plasma_energy_of_free_electrons_eV": 2.91, "least_unscreened_plasma_energy_over_polarisations_eV": 2.84, "polarisation_of_plasmon_and_onset": "none, as they are those of the mean ε", "lowest_plasmon_eV": 12.35, "interband_onset_eV": null, "reflectance_percent": {"450 nm": 47, "550 nm": 48, "633 nm": 51, "650 nm": 51}, "permittivity_at_633_nm": {"ε1": -0.72, "ε2": 17}, "dip_in_reflectance": {"wavelength_nm": 560, "reflectance_percent": 47}, "interband_ε2": {"0.5 eV": 42, "0.75 eV": 51, "1 eV": 39, "1.25 eV": 23, "1.5 eV": 23, "2 eV": 16, "3 eV": 8.8, "5 eV": 8.7}, "plasmonic_quality_−ε1/ε2_at_633_nm": 0.04, "colour_CIELAB": {"L*": 76, "a*": -1, "b*": 2, "C*": 2}, "sunlight_absorbed_by_an_opaque_piece_percent": 45, "daylight_through_a_10_nm_film_percent": 28, "width_of_hyperbolic_range_eV": 0.0, "absorption_of_a_small_sphere_in_water_um2_per_um3": {"400 to 700 nm": 20, "700 to 1350 nm": 5.7}, "mean_interband_ε2_from_800_to_2500_nm": 36}, "structure": {"cell": {"a": 4.631, "c": 7.631}, "sites": [["La", "1a", 0, 0, 0], ["La", "1b", 0, 0, 0.5], ["Au", "2h", "1/3", "2/3", 0.2436], ["Ga", "2i", "2/3", "1/3", 0.2773]], "relaxed_in": "r²SCAN", "starting_structure": "a calculated one from the Alexandria database"}, "ground_state": {"method": "r²SCAN", "program": "dft", "energy_above_hull_meV_per_atom": 22, "magnetic_order": "none"}, "notes_on_the_results": {"notes": ["The free electrons' plasma energy is 2.91 eV (2.9 across c and 2.8 along c). The mean ε₁ first rises through zero at 0.41 eV, but with an ε₂ of 47 that is too damped to count as a plasmon. The lowest zero that is sharp, or has little loss, is the plasmon at 12.35 eV. By axis, the lowest plasmons are: none under 8 eV (a zero at 0.40 eV is too damped) across c and 7.52 eV (a zero at 0.42 eV is too damped) along c.", "Up to 8 eV, the mean ε₂ of the transitions between bands has local peaks of 53 at 0.7 eV and 10 at 3.8 eV. It is already over 1 at 0.3 eV, the lowest energy that is looked at, so no onset is given. A clear window, in which it stays under 1 just above the plasmon, is looked for only where the plasmon lies under 5 eV.", "At 633 nm, depending on the polarisation, it reflects 53% across c and 48% along c, a contrast of 5 points.", "The absorption of a small sphere of it in water has no strong, clear peak between 0.5 and 5 eV, but rises to 58 μm² per μm³ by 5 eV. The sphere's plasmon needs ε₁ near −3.5 and a small ε₂.", "From 4.07 eV to 4.63 eV, ε₁ is negative for one polarisation and positive for another, and that is the widest of several such stretches. But to count as hyperbolic it has to be larger in size than ε₂ in both, and no such range is 0.05 eV wide. Within that stretch it comes nearest at 4.17 eV, where ε is 0.72 + 9.9i across c and −0.81 + 11i along c.", "The remaining notes are on the crystal's structure and ground state.", "The crystal lies 22 meV per atom above another structure of this formula, one from Alexandria in space group Imm2."]}, "run_times": {"this_property": ["r²SCAN single point with independent-particle optics (6 atoms, 600 k-points, 109 bands, k·p interpolation between the k-points): 1.7 min on 4 vCPUs (Intel Xeon)."]}}